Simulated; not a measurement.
{"material": "amorphous Ti₀.₆Ba₀.₄O₁.₆ on GaN", "family": "amorphous insulators on GaN and silicon carbide", "design": {"channel": "GaN", "host": "Ti", "guest": "Ba", "share": 0.4, "nitrogen": 0}, "what": "one periodic stack of amorphous Ti₀.₆Ba₀.₄O₁.₆ and GaN(0001), with two interfaces", "formula": "Ba16Ga120Ti24H18N120O73", "method": "Quenched from the melt with the learned potential PET-MAD, and partly relaxed in r²SCAN with the channel's inner planes held. The barriers use this stack's line-up, HSE06 edges for the channel, and dielectric-dependent PBE0 edges for the vibrating glass. The channel is two mirrored halves, whose backs are capped with hydrogen and face each other across a gap.", "check_against_measurements": {"summary": "Barriers for holes were compared with 18 photoemission values from three groups, mostly of simple oxides on GaN. A change of insulator within one group's values was 0.63 eV off, against 1.03 eV for predicting no change, but among the metal oxides alone it was hardly better than predicting no change. Barriers for electrons failed the same check (1.6 eV off, no better than no change), and oxynitrides, the interface's own dipole and the other properties are unchecked.", "properties": {"barrier for holes": {"bar": "missed, with an error in a change of 0.63 eV, where 0.5 was allowed and predicting no change gives 1.03", "least_change_taken_as_resolved": "0.65 eV"}}, "failed": {"barrier for electrons": "an error in a change of 1.63 eV, against a bar of 0.50 and 1.60 for predicting no change"}}, "known_limit": "Against 12 measured cases on GaN and SiC, ten of this method's conduction edges were within about 0.8 eV, as often high as low. MgO's was about 3 eV too low, and that of an oxide of Al and Ti 1.5 eV too high. So a change in the barrier for electrons between insulators was no better than predicting none.", "caveats": ["By our own rule, a cell is partly crystallised if its cations' strongest Bragg peak is over half a perfect crystal's. Glassy ones have 0.15 to 0.4 of it, and some lie between.", "The hybrid's gaps of these glasses can miss those of real films by about 2 eV either way. Silica's is 9.9 eV against a measured 8.9 (Afanas'ev and Stesmans, 2000), and MgO's barriers on GaN are 2.3 eV for holes and 0.1 for electrons, against a measured 1.2 and 2.8 (Supardan and colleagues, 2019)."], "against_photoemission": "This very pair wasn't compared. In the check's TiO₂ on GaN, the insulator's conduction edge over the channel's valence edge is 0.53 eV above one group's measured value, and the barrier for holes is 0.34 eV above one group's measured value. This design may miss by another amount.", "quench_ps": 13.8, "partly_crystallised": false, "strongest_bragg_peak_of_the_cations": 0.177, "barriers_ev": {"electrons": 1.661, "holes": 0.897}, "r2scan_gap_at_one_k_point_ev": 1.832, "largest_force_left_ev_angstrom": 0.443, "structure_from_learned_potential": {"lattice_angstrom": [[9.567, 5.524, 0.0], [-9.567, 5.524, 0.0], [0.0, 0.0, 48.742]], "sites_fractional": [["Ga", 0.9965, 0.5037, 0.5752], ["Ga", 0.1629, 0.8331, 0.5743], ["Ga", 0.996, 0.9985, 0.5685], ["Ga", 0.1853, 0.3414, 0.5739], ["Ga", 0.3263, 0.6669, 0.5725], ["Ga", 0.3361, 0.1678, 0.5767], ["Ga", 0.4739, 0.4863, 0.5759], ["Ga", 0.6604, 0.8287, 0.5747], ["Ga", 0.4967, 0.0026, 0.5751], ["Ga", 0.6665, 0.336, 0.578], ["Ga", 0.8241, 0.6615, 0.5766], ["Ga", 0.8351, 0.1694, 0.581], ["N", 0.1608, 0.6682, 0.5613], ["N", 0.3305, 0.0003, 0.5617], ["N", 0.1667, 0.1637, 0.5626], ["N", 0.3318, 0.5095, 0.5582], ["N", 0.4976, 0.8364, 0.5618], ["N", 0.4997, 0.3338, 0.5633], ["N", 0.6542, 0.6572, 0.5639], ["N", 0.8287, 0.9999, 0.5634], ["N", 0.6684, 0.1694, 0.5646], ["N", 0.8287, 0.499, 0.562], ["N", 0.9918, 0.8291, 0.5623], ["N", 0.007, 0.3355, 0.5651], ["Ga", 0.1656, 0.6663, 0.5217], ["Ga", 0.3336, 0.0003, 0.5222], ["Ga", 0.1688, 0.1677, 0.5215], ["Ga", 0.3341, 0.5015, 0.5201], ["Ga", 0.4994, 0.8339, 0.522], ["Ga", 0.5012, 0.3338, 0.5229], ["Ga", 0.6646, 0.6645, 0.5231], ["Ga", 0.8307, 0.0008, 0.5221], ["Ga", 0.6674, 0.1678, 0.5236], ["Ga", 0.8322, 0.4993, 0.5224], ["Ga", 0.9988, 0.8307, 0.5216], ["Ga", 0.0007, 0.3335, 0.5237], ["N", 0.0, 0.5, 0.5092], ["N", 0.1667, 0.8333, 0.5092], ["N", 0.0, 0.0, 0.5092], ["N", 0.1667, 0.3333, 0.5092], ["N", 0.3333, 0.6667, 0.5092], ["N", 0.3333, 0.1667, 0.5092], ["N", 0.5, 0.5, 0.5092], ["N", 0.6667, 0.8333, 0.5092], ["N", 0.5, 0.0, 0.5092], ["N", 0.6667, 0.3333, 0.5092], ["N", 0.8333, 0.6667, 0.5092], ["N", 0.8333, 0.1667, 0.5092], ["Ga", 0.0, 0.5, 0.4691], ["Ga", 0.1667, 0.8333, 0.4691], ["Ga", 0.0, 0.0, 0.4691], ["Ga", 0.1667, 0.3333, 0.4691], ["Ga", 0.3333, 0.6667, 0.4691], ["Ga", 0.3333, 0.1667, 0.4691], ["Ga", 0.5, 0.5, 0.4691], ["Ga", 0.6667, 0.8333, 0.4691], ["Ga", 0.5, 0.0, 0.4691], ["Ga", 0.6667, 0.3333, 0.4691], ["Ga", 0.8333, 0.6667, 0.4691], ["Ga", 0.8333, 0.1667, 0.4691], ["N", 0.1667, 0.6667, 0.4559], ["N", 0.3333, 1.0, 0.4559], ["N", 0.1667, 0.1667, 0.4559], ["N", 0.3333, 0.5, 0.4559], ["N", 0.5, 0.8333, 0.4559], ["N", 0.5, 0.3333, 0.4559], ["N", 0.6667, 0.6667, 0.4559], ["N", 0.8333, 1.0, 0.4559], ["N", 0.6667, 0.1667, 0.4559], ["N", 0.8333, 0.5, 0.4559], ["N", 0.0, 0.8333, 0.4559], ["N", 1.0, 0.3333, 0.4559], ["Ga", 0.1667, 0.6667, 0.4158], ["Ga", 0.3333, 1.0, 0.4158], ["Ga", 0.1667, 0.1667, 0.4158], ["Ga", 0.3333, 0.5, 0.4158], ["Ga", 0.5, 0.8333, 0.4158], ["Ga", 0.5, 0.3333, 0.4158], ["Ga", 0.6667, 0.6667, 0.4158], ["Ga", 0.8333, 1.0, 0.4158], ["Ga", 0.6667, 0.1667, 0.4158], ["Ga", 0.8333, 0.5, 0.4158], ["Ga", 0.0, 0.8333, 0.4158], ["Ga", 1.0, 0.3333, 0.4158], ["N", 0.0, 0.5, 0.4026], ["N", 0.1667, 0.8333, 0.4026], ["N", 0.0, 0.0, 0.4026], ["N", 0.1667, 0.3333, 0.4026], ["N", 0.3333, 0.6667, 0.4026], ["N", 0.3333, 0.1667, 0.4026], ["N", 0.5, 0.5, 0.4026], ["N", 0.6667, 0.8333, 0.4026], ["N", 0.5, 0.0, 0.4026], ["N", 0.6667, 0.3333, 0.4026], ["N", 0.8333, 0.6667, 0.4026], ["N", 0.8333, 0.1667, 0.4026], ["Ga", 0.0, 0.5, 0.3625], ["Ga", 0.1667, 0.8333, 0.3625], ["Ga", 0.0, 0.0, 0.3625], ["Ga", 0.1667, 0.3333, 0.3625], ["Ga", 0.3333, 0.6667, 0.3625], ["Ga", 0.3333, 0.1667, 0.3625], ["Ga", 0.5, 0.5, 0.3625], ["Ga", 0.6667, 0.8333, 0.3625], ["Ga", 0.5, 0.0, 0.3625], ["Ga", 0.6667, 0.3333, 0.3625], ["Ga", 0.8333, 0.6667, 0.3625], ["Ga", 0.8333, 0.1667, 0.3625], ["N", 0.1667, 0.6667, 0.3494], ["N", 0.3333, 1.0, 0.3494], ["N", 0.1667, 0.1667, 0.3494], ["N", 0.3333, 0.5, 0.3494], ["N", 0.5, 0.8333, 0.3494], ["N", 0.5, 0.3333, 0.3494], ["N", 0.6667, 0.6667, 0.3494], ["N", 0.8333, 1.0, 0.3494], ["N", 0.6667, 0.1667, 0.3494], ["N", 0.8333, 0.5, 0.3494], ["N", 0.0, 0.8333, 0.3494], ["N", 1.0, 0.3333, 0.3494], ["H", 0.3333, 1.0, 0.3284], ["H", 0.1667, 0.1667, 0.3284], ["H", 0.3333, 0.5, 0.3284], ["H", 0.5, 0.8333, 0.3284], ["H", 0.6667, 0.6667, 0.3284], ["H", 0.6667, 0.1667, 0.3284], ["H", 0.8333, 0.5, 0.3284], ["H", 0.0, 0.8333, 0.3284], ["H", 1.0, 0.3333, 0.3284], ["Ga", 0.0018, 0.5022, 0.9997], ["Ga", 0.1682, 0.8366, 0.0019], ["Ga", 0.0053, 0.001, 0.9988], ["Ga", 0.1609, 0.3277, 0.9968], ["Ga", 0.3322, 0.6638, 0.0003], ["Ga", 0.337, 0.1703, 0.9968], ["Ga", 0.5033, 0.5022, 0.9997], ["Ga", 0.6635, 0.8314, 0.9981], ["Ga", 0.4963, 0.9931, 0.9991], ["Ga", 0.6698, 0.3389, 0.0], ["Ga", 0.8333, 0.6664, 0.0019], ["Ga", 0.8324, 0.1668, 0.0071], ["N", 0.1664, 0.6667, 0.0137], ["N", 0.3363, 0.0036, 0.0128], ["N", 0.1681, 0.1667, 0.0122], ["N", 0.3299, 0.4946, 0.0119], ["N", 0.4997, 0.83, 0.0135], ["N", 0.5034, 0.3362, 0.0129], ["N", 0.6686, 0.6703, 0.0135], ["N", 0.8339, 0.9989, 0.0118], ["N", 0.6634, 0.1656, 0.0126], ["N", 0.837, 0.5019, 0.014], ["N", 0.9998, 0.834, 0.0139], ["N", 0.9993, 0.3351, 0.0133], ["Ga", 0.1669, 0.6668, 0.0534], ["Ga", 0.3341, 0.0016, 0.0528], ["Ga", 0.1677, 0.167, 0.0521], ["Ga", 0.3328, 0.4988, 0.0523], ["Ga", 0.5, 0.8327, 0.0531], ["Ga", 0.4998, 0.3335, 0.0527], ["Ga", 0.6664, 0.6669, 0.0532], ["Ga", 0.8335, 0.9973, 0.0533], ["Ga", 0.6641, 0.1665, 0.0537], ["Ga", 0.8341, 0.5002, 0.0535], ["Ga", 0.0001, 0.8335, 0.0536], ["Ga", 0.0026, 0.3358, 0.0537], ["N", 0.0, 0.5, 0.0664], ["N", 0.1667, 0.8333, 0.0664], ["N", 0.0, 0.0, 0.0664], ["N", 0.1667, 0.3333, 0.0664], ["N", 0.3333, 0.6667, 0.0664], ["N", 0.3333, 0.1667, 0.0664], ["N", 0.5, 0.5, 0.0664], ["N", 0.6667, 0.8333, 0.0664], ["N", 0.5, 0.0, 0.0664], ["N", 0.6667, 0.3333, 0.0664], ["N", 0.8333, 0.6667, 0.0664], ["N", 0.8333, 0.1667, 0.0664], ["Ga", 0.0, 0.5, 0.1066], ["Ga", 0.1667, 0.8333, 0.1066], ["Ga", 0.0, 0.0, 0.1066], ["Ga", 0.1667, 0.3333, 0.1066], ["Ga", 0.3333, 0.6667, 0.1066], ["Ga", 0.3333, 0.1667, 0.1066], ["Ga", 0.5, 0.5, 0.1066], ["Ga", 0.6667, 0.8333, 0.1066], ["Ga", 0.5, 0.0, 0.1066], ["Ga", 0.6667, 0.3333, 0.1066], ["Ga", 0.8333, 0.6667, 0.1066], ["Ga", 0.8333, 0.1667, 0.1066], ["N", 0.1667, 0.6667, 0.1197], ["N", 0.3333, 1.0, 0.1197], ["N", 0.1667, 0.1667, 0.1197], ["N", 0.3333, 0.5, 0.1197], ["N", 0.5, 0.8333, 0.1197], ["N", 0.5, 0.3333, 0.1197], ["N", 0.6667, 0.6667, 0.1197], ["N", 0.8333, 1.0, 0.1197], ["N", 0.6667, 0.1667, 0.1197], ["N", 0.8333, 0.5, 0.1197], ["N", 0.0, 0.8333, 0.1197], ["N", 1.0, 0.3333, 0.1197], ["Ga", 0.1667, 0.6667, 0.1599], ["Ga", 0.3333, 1.0, 0.1599], ["Ga", 0.1667, 0.1667, 0.1599], ["Ga", 0.3333, 0.5, 0.1599], ["Ga", 0.5, 0.8333, 0.1599], ["Ga", 0.5, 0.3333, 0.1599], ["Ga", 0.6667, 0.6667, 0.1599], ["Ga", 0.8333, 1.0, 0.1599], ["Ga", 0.6667, 0.1667, 0.1599], ["Ga", 0.8333, 0.5, 0.1599], ["Ga", 0.0, 0.8333, 0.1599], ["Ga", 1.0, 0.3333, 0.1599], ["N", 0.0, 0.5, 0.173], ["N", 0.1667, 0.8333, 0.173], ["N", 0.0, 0.0, 0.173], ["N", 0.1667, 0.3333, 0.173], ["N", 0.3333, 0.6667, 0.173], ["N", 0.3333, 0.1667, 0.173], ["N", 0.5, 0.5, 0.173], ["N", 0.6667, 0.8333, 0.173], ["N", 0.5, 0.0, 0.173], ["N", 0.6667, 0.3333, 0.173], ["N", 0.8333, 0.6667, 0.173], ["N", 0.8333, 0.1667, 0.173], ["Ga", 0.0, 0.5, 0.2131], ["Ga", 0.1667, 0.8333, 0.2131], ["Ga", 0.0, 0.0, 0.2131], ["Ga", 0.1667, 0.3333, 0.2131], ["Ga", 0.3333, 0.6667, 0.2131], ["Ga", 0.3333, 0.1667, 0.2131], ["Ga", 0.5, 0.5, 0.2131], ["Ga", 0.6667, 0.8333, 0.2131], ["Ga", 0.5, 0.0, 0.2131], ["Ga", 0.6667, 0.3333, 0.2131], ["Ga", 0.8333, 0.6667, 0.2131], ["Ga", 0.8333, 0.1667, 0.2131], ["N", 0.1667, 0.6667, 0.2263], ["N", 0.3333, 1.0, 0.2263], ["N", 0.1667, 0.1667, 0.2263], ["N", 0.3333, 0.5, 0.2263], ["N", 0.5, 0.8333, 0.2263], ["N", 0.5, 0.3333, 0.2263], ["N", 0.6667, 0.6667, 0.2263], ["N", 0.8333, 1.0, 0.2263], ["N", 0.6667, 0.1667, 0.2263], ["N", 0.8333, 0.5, 0.2263], ["N", 0.0, 0.8333, 0.2263], ["N", 1.0, 0.3333, 0.2263], ["H", 0.3333, 1.0, 0.2472], ["H", 0.1667, 0.1667, 0.2472], ["H", 0.3333, 0.5, 0.2472], ["H", 0.5, 0.8333, 0.2472], ["H", 0.6667, 0.6667, 0.2472], ["H", 0.6667, 0.1667, 0.2472], ["H", 0.8333, 0.5, 0.2472], ["H", 0.0, 0.8333, 0.2472], ["H", 1.0, 0.3333, 0.2472], ["O", 0.3226, 0.6579, 0.6106], ["Ti", 0.9513, 0.5415, 0.691], ["O", 0.6333, 0.8189, 0.6122], ["Ti", 0.8338, 0.515, 0.6319], ["O", 0.2443, 0.171, 0.8352], ["Ba", 0.0858, 0.3892, 0.6356], ["O", 0.4137, 0.2152, 0.8867], ["O", 0.8915, 0.8009, 0.8319], ["O", 0.5062, 0.974, 0.9623], ["O", 0.8234, 0.3831, 0.9138], ["O", 0.1796, 0.9936, 0.7176], ["O", 0.5584, 0.2956, 0.6857], ["Ti", 0.6492, 0.4729, 0.6961], ["O", 0.1262, 0.9654, 0.8846], ["O", 0.1605, 0.8495, 0.6116], ["O", 0.6248, 0.5128, 0.9121], ["Ti", 0.1498, 0.0768, 0.8043], ["Ti", 0.1164, 0.9122, 0.6856], ["O", 0.3781, 0.4344, 0.8683], ["O", 0.2428, 0.5791, 0.6741], ["O", 0.5232, 0.694, 0.9175], ["Ti", 0.5081, 0.5931, 0.7404], ["O", 0.2543, 0.1936, 0.7785], ["O", 0.1334, 0.2928, 0.6884], ["O", 0.3565, 0.918, 0.774], ["Ti", 0.193, 0.3943, 0.8657], ["O", 0.7155, 0.3642, 0.9634], ["O", 0.9868, 0.094, 0.8041], ["Ba", 0.6966, 0.8416, 0.8047], ["O", 0.5758, 0.2034, 0.7861], ["O", 0.4917, 0.8087, 0.6604], ["O", 0.1852, 0.0363, 0.6554], ["O", 0.8534, 0.1777, 0.6174], ["Ti", 0.6036, 0.9357, 0.7258], ["Ti", 0.3268, 0.7729, 0.6809], ["Ba", 0.6722, 0.1538, 0.6588], ["O", 0.363, 0.1968, 0.9606], ["O", 0.117, 0.302, 0.9608], ["O", 0.8353, 0.6593, 0.9629], ["Ti", 0.9689, 0.8127, 0.943], ["O", 0.5522, 0.537, 0.6783], ["Ba", 0.729, 0.7749, 0.6604], ["Ti", 0.1902, 0.7073, 0.9446], ["O", 0.3128, 0.6695, 0.9629], ["O", 0.7906, 0.0643, 0.8417], ["O", 0.3198, 0.3808, 0.6029], ["O", 0.9842, 0.5264, 0.6123], ["Ti", 0.2762, 0.0871, 0.8662], ["O", 0.342, 0.9789, 0.8486], ["Ti", 0.6425, 0.6685, 0.9369], ["Ti", 0.566, 0.4861, 0.8761], ["Ti", 0.4735, 0.8099, 0.624], ["O", 0.3928, 0.8109, 0.7141], ["O", 0.1497, 0.4248, 0.8308], ["Ti", 0.5199, 0.8568, 0.9354], ["O", 0.9493, 0.8927, 0.688], ["O", 0.1534, 0.4691, 0.8931], ["O", 0.999, 0.9651, 0.9618], ["Ba", 0.4047, 0.1869, 0.7381], ["O", 0.6784, 0.9767, 0.7621], ["O", 0.6376, 0.4172, 0.851], ["O", 0.3218, 0.497, 0.7294], ["O", 0.5298, 0.5348, 0.9627], ["Ba", 0.8639, 0.9152, 0.8749], ["O", 0.5057, 0.6165, 0.7756], ["O", 0.0142, 0.6794, 0.9235], ["O", 0.1677, 0.9212, 0.8029], ["O", 0.046, 0.4816, 0.7158], ["O", 0.3679, 0.1509, 0.6132], ["Ba", 0.437, 0.4121, 0.8102], ["O", 0.3418, 0.931, 0.6641], ["Ba", 0.3666, 0.3151, 0.6542], ["O", 0.6318, 0.9913, 0.9139], ["O", 0.819, 0.655, 0.6142], ["Ba", 0.9713, 0.0773, 0.722], ["Ba", 0.1404, 0.7303, 0.8757], ["O", 0.6852, 0.3617, 0.6164], ["Ti", 0.7936, 0.6154, 0.8338], ["O", 0.0323, 0.5489, 0.7821], ["Ba", 0.631, 0.177, 0.8449], ["Ti", 0.1906, 0.459, 0.7038], ["Ti", 0.0451, 0.5169, 0.8167], ["Ba", 0.7774, 0.4277, 0.7674], ["O", 0.8316, 0.7962, 0.9207], ["O", 0.6114, 0.7638, 0.7244], ["O", 0.0407, 0.2128, 0.8667], ["Ti", 0.8558, 0.4968, 0.9409], ["O", 0.7337, 0.0287, 0.7006], ["O", 0.3203, 0.8027, 0.9189], ["O", 0.1578, 0.8313, 0.9637], ["O", 0.5455, 0.0641, 0.7358], ["O", 0.901, 0.4133, 0.6631], ["Ti", 0.9538, 0.199, 0.83], ["Ba", 0.3303, 0.3676, 0.9315], ["Ti", 0.3147, 0.8852, 0.8139], ["O", 0.5168, 0.9528, 0.8119], ["O", 0.6617, 0.6519, 0.8581], ["Ti", 0.5472, 0.0352, 0.7758], ["O", 0.2233, 0.7051, 0.8228], ["O", 0.9402, 0.5686, 0.8377], ["Ti", 0.2863, 0.9856, 0.632], ["O", 0.1095, 0.7306, 0.6882], ["O", 0.8116, 0.5776, 0.6675], ["O", 0.5754, 0.4692, 0.7328], ["O", 0.7161, 0.5683, 0.801], ["O", 0.8933, 0.316, 0.8163], ["Ba", 0.9472, 0.2469, 0.9224], ["O", 0.0108, 0.5126, 0.9608], ["Ba", 0.1587, 0.7467, 0.7472], ["O", 0.4707, 0.9712, 0.6136], ["O", 0.6514, 0.8242, 0.9602], ["O", 0.8276, 0.5202, 0.7168], ["Ba", 0.5333, 0.1745, 0.9295]]}, "structure_after_r2scan": {"lattice_angstrom": [[9.567, 5.524, 0.0], [-9.567, 5.524, 0.0], [0.0, 0.0, 48.742]], "sites_fractional": [["Ga", 0.9982, 0.5054, 0.5752], ["Ga", 0.1657, 0.8333, 0.5746], ["Ga", 0.9981, 0.9996, 0.5691], ["Ga", 0.1871, 0.3421, 0.5743], ["Ga", 0.3288, 0.6674, 0.5731], ["Ga", 0.3377, 0.168, 0.5768], ["Ga", 0.4756, 0.4871, 0.5766], ["Ga", 0.6637, 0.8301, 0.5753], ["Ga", 0.4991, 0.0038, 0.5753], ["Ga", 0.669, 0.338, 0.5786], ["Ga", 0.8265, 0.663, 0.577], ["Ga", 0.8379, 0.1712, 0.5809], ["N", 0.1637, 0.6687, 0.5613], ["N", 0.3325, 0.0011, 0.5617], ["N", 0.1686, 0.1649, 0.5627], ["N", 0.3339, 0.5097, 0.5585], ["N", 0.5002, 0.837, 0.562], ["N", 0.5013, 0.3346, 0.5636], ["N", 0.6561, 0.6583, 0.5642], ["N", 0.8311, 0.0011, 0.5633], ["N", 0.6706, 0.1714, 0.5647], ["N", 0.8301, 0.5003, 0.5621], ["N", 0.9949, 0.8306, 0.5625], ["N", 0.0092, 0.3373, 0.5649], ["Ga", 0.1662, 0.6664, 0.5219], ["Ga", 0.3338, 0.0004, 0.5223], ["Ga", 0.1689, 0.1679, 0.5217], ["Ga", 0.3342, 0.5017, 0.5203], ["Ga", 0.4997, 0.834, 0.5223], ["Ga", 0.5015, 0.3341, 0.5232], ["Ga", 0.6644, 0.6644, 0.5234], ["Ga", 0.831, 0.0008, 0.5224], ["Ga", 0.6677, 0.1682, 0.5238], ["Ga", 0.8322, 0.4994, 0.5226], ["Ga", 0.9991, 0.8308, 0.5219], ["Ga", 0.0012, 0.3339, 0.5238], ["N", 0.0, 0.5, 0.5092], ["N", 0.1667, 0.8333, 0.5092], ["N", 0.0, 0.0, 0.5092], ["N", 0.1667, 0.3333, 0.5092], ["N", 0.3333, 0.6667, 0.5092], ["N", 0.3333, 0.1667, 0.5092], ["N", 0.5, 0.5, 0.5092], ["N", 0.6667, 0.8333, 0.5092], ["N", 0.5, 0.0, 0.5092], ["N", 0.6667, 0.3333, 0.5092], ["N", 0.8333, 0.6667, 0.5092], ["N", 0.8333, 0.1667, 0.5092], ["Ga", 0.0, 0.5, 0.4691], ["Ga", 0.1667, 0.8333, 0.4691], ["Ga", 0.0, 0.0, 0.4691], ["Ga", 0.1667, 0.3333, 0.4691], ["Ga", 0.3333, 0.6667, 0.4691], ["Ga", 0.3333, 0.1667, 0.4691], ["Ga", 0.5, 0.5, 0.4691], ["Ga", 0.6667, 0.8333, 0.4691], ["Ga", 0.5, 0.0, 0.4691], ["Ga", 0.6667, 0.3333, 0.4691], ["Ga", 0.8333, 0.6667, 0.4691], ["Ga", 0.8333, 0.1667, 0.4691], ["N", 0.1667, 0.6667, 0.4559], ["N", 0.3333, 1.0, 0.4559], ["N", 0.1667, 0.1667, 0.4559], ["N", 0.3333, 0.5, 0.4559], ["N", 0.5, 0.8333, 0.4559], ["N", 0.5, 0.3333, 0.4559], ["N", 0.6667, 0.6667, 0.4559], ["N", 0.8333, 1.0, 0.4559], ["N", 0.6667, 0.1667, 0.4559], ["N", 0.8333, 0.5, 0.4559], ["N", 0.0, 0.8333, 0.4559], ["N", 1.0, 0.3333, 0.4559], ["Ga", 0.1667, 0.6667, 0.4158], ["Ga", 0.3333, 1.0, 0.4158], ["Ga", 0.1667, 0.1667, 0.4158], ["Ga", 0.3333, 0.5, 0.4158], ["Ga", 0.5, 0.8333, 0.4158], ["Ga", 0.5, 0.3333, 0.4158], ["Ga", 0.6667, 0.6667, 0.4158], ["Ga", 0.8333, 1.0, 0.4158], ["Ga", 0.6667, 0.1667, 0.4158], ["Ga", 0.8333, 0.5, 0.4158], ["Ga", 0.0, 0.8333, 0.4158], ["Ga", 1.0, 0.3333, 0.4158], ["N", 0.0, 0.5, 0.4026], ["N", 0.1667, 0.8333, 0.4026], ["N", 0.0, 0.0, 0.4026], ["N", 0.1667, 0.3333, 0.4026], ["N", 0.3333, 0.6667, 0.4026], ["N", 0.3333, 0.1667, 0.4026], ["N", 0.5, 0.5, 0.4026], ["N", 0.6667, 0.8333, 0.4026], ["N", 0.5, 0.0, 0.4026], ["N", 0.6667, 0.3333, 0.4026], ["N", 0.8333, 0.6667, 0.4026], ["N", 0.8333, 0.1667, 0.4026], ["Ga", 0.0, 0.5, 0.3625], ["Ga", 0.1667, 0.8333, 0.3625], ["Ga", 0.0, 0.0, 0.3625], ["Ga", 0.1667, 0.3333, 0.3625], ["Ga", 0.3333, 0.6667, 0.3625], ["Ga", 0.3333, 0.1667, 0.3625], ["Ga", 0.5, 0.5, 0.3625], ["Ga", 0.6667, 0.8333, 0.3625], ["Ga", 0.5, 0.0, 0.3625], ["Ga", 0.6667, 0.3333, 0.3625], ["Ga", 0.8333, 0.6667, 0.3625], ["Ga", 0.8333, 0.1667, 0.3625], ["N", 0.1667, 0.6667, 0.3494], ["N", 0.3333, 1.0, 0.3494], ["N", 0.1667, 0.1667, 0.3494], ["N", 0.3333, 0.5, 0.3494], ["N", 0.5, 0.8333, 0.3494], ["N", 0.5, 0.3333, 0.3494], ["N", 0.6667, 0.6667, 0.3494], ["N", 0.8333, 1.0, 0.3494], ["N", 0.6667, 0.1667, 0.3494], ["N", 0.8333, 0.5, 0.3494], ["N", 0.0, 0.8333, 0.3494], ["N", 1.0, 0.3333, 0.3494], ["H", 0.3333, 1.0, 0.3284], ["H", 0.1667, 0.1667, 0.3284], ["H", 0.3333, 0.5, 0.3284], ["H", 0.5, 0.8333, 0.3284], ["H", 0.6667, 0.6667, 0.3284], ["H", 0.6667, 0.1667, 0.3284], ["H", 0.8333, 0.5, 0.3284], ["H", 0.0, 0.8333, 0.3284], ["H", 1.0, 0.3333, 0.3284], ["Ga", 0.002, 0.5021, 0.9992], ["Ga", 0.1695, 0.8348, 0.0011], ["Ga", 0.0074, 0.0009, 0.9991], ["Ga", 0.1604, 0.3259, 0.9977], ["Ga", 0.3317, 0.6629, 0.9998], ["Ga", 0.3381, 0.1706, 0.9968], ["Ga", 0.5056, 0.5022, 0.0005], ["Ga", 0.6648, 0.8313, 0.9991], ["Ga", 0.4985, 0.9929, 0.999], ["Ga", 0.6704, 0.339, 0.9994], ["Ga", 0.8349, 0.6665, 0.002], ["Ga", 0.8346, 0.1678, 0.0065], ["N", 0.1672, 0.6659, 0.0135], ["N", 0.3371, 0.0022, 0.0123], ["N", 0.1697, 0.166, 0.0127], ["N", 0.3315, 0.4949, 0.0118], ["N", 0.4996, 0.8288, 0.0134], ["N", 0.5048, 0.3358, 0.0132], ["N", 0.6708, 0.6707, 0.014], ["N", 0.8357, 0.9995, 0.012], ["N", 0.665, 0.1658, 0.0124], ["N", 0.8374, 0.5014, 0.0138], ["N", 0.002, 0.8332, 0.0139], ["N", 0.0001, 0.3362, 0.0136], ["Ga", 0.1668, 0.6667, 0.0532], ["Ga", 0.3339, 0.0013, 0.0524], ["Ga", 0.168, 0.167, 0.0524], ["Ga", 0.3329, 0.499, 0.0523], ["Ga", 0.4995, 0.8324, 0.053], ["Ga", 0.5, 0.3333, 0.0527], ["Ga", 0.6669, 0.667, 0.0535], ["Ga", 0.8338, 0.9978, 0.0533], ["Ga", 0.6643, 0.1666, 0.0533], ["Ga", 0.8341, 0.5001, 0.0533], ["Ga", 0.0005, 0.8333, 0.0534], ["Ga", 0.0023, 0.336, 0.0537], ["N", 0.0, 0.5, 0.0664], ["N", 0.1667, 0.8333, 0.0664], ["N", 0.0, 0.0, 0.0664], ["N", 0.1667, 0.3333, 0.0664], ["N", 0.3333, 0.6667, 0.0664], ["N", 0.3333, 0.1667, 0.0664], ["N", 0.5, 0.5, 0.0664], ["N", 0.6667, 0.8333, 0.0664], ["N", 0.5, 0.0, 0.0664], ["N", 0.6667, 0.3333, 0.0664], ["N", 0.8333, 0.6667, 0.0664], ["N", 0.8333, 0.1667, 0.0664], ["Ga", 0.0, 0.5, 0.1066], ["Ga", 0.1667, 0.8333, 0.1066], ["Ga", 0.0, 0.0, 0.1066], ["Ga", 0.1667, 0.3333, 0.1066], ["Ga", 0.3333, 0.6667, 0.1066], ["Ga", 0.3333, 0.1667, 0.1066], ["Ga", 0.5, 0.5, 0.1066], ["Ga", 0.6667, 0.8333, 0.1066], ["Ga", 0.5, 0.0, 0.1066], ["Ga", 0.6667, 0.3333, 0.1066], ["Ga", 0.8333, 0.6667, 0.1066], ["Ga", 0.8333, 0.1667, 0.1066], ["N", 0.1667, 0.6667, 0.1197], ["N", 0.3333, 1.0, 0.1197], ["N", 0.1667, 0.1667, 0.1197], ["N", 0.3333, 0.5, 0.1197], ["N", 0.5, 0.8333, 0.1197], ["N", 0.5, 0.3333, 0.1197], ["N", 0.6667, 0.6667, 0.1197], ["N", 0.8333, 1.0, 0.1197], ["N", 0.6667, 0.1667, 0.1197], ["N", 0.8333, 0.5, 0.1197], ["N", 0.0, 0.8333, 0.1197], ["N", 1.0, 0.3333, 0.1197], ["Ga", 0.1667, 0.6667, 0.1599], ["Ga", 0.3333, 1.0, 0.1599], ["Ga", 0.1667, 0.1667, 0.1599], ["Ga", 0.3333, 0.5, 0.1599], ["Ga", 0.5, 0.8333, 0.1599], ["Ga", 0.5, 0.3333, 0.1599], ["Ga", 0.6667, 0.6667, 0.1599], ["Ga", 0.8333, 1.0, 0.1599], ["Ga", 0.6667, 0.1667, 0.1599], ["Ga", 0.8333, 0.5, 0.1599], ["Ga", 0.0, 0.8333, 0.1599], ["Ga", 1.0, 0.3333, 0.1599], ["N", 0.0, 0.5, 0.173], ["N", 0.1667, 0.8333, 0.173], ["N", 0.0, 0.0, 0.173], ["N", 0.1667, 0.3333, 0.173], ["N", 0.3333, 0.6667, 0.173], ["N", 0.3333, 0.1667, 0.173], ["N", 0.5, 0.5, 0.173], ["N", 0.6667, 0.8333, 0.173], ["N", 0.5, 0.0, 0.173], ["N", 0.6667, 0.3333, 0.173], ["N", 0.8333, 0.6667, 0.173], ["N", 0.8333, 0.1667, 0.173], ["Ga", 0.0, 0.5, 0.2131], ["Ga", 0.1667, 0.8333, 0.2131], ["Ga", 0.0, 0.0, 0.2131], ["Ga", 0.1667, 0.3333, 0.2131], ["Ga", 0.3333, 0.6667, 0.2131], ["Ga", 0.3333, 0.1667, 0.2131], ["Ga", 0.5, 0.5, 0.2131], ["Ga", 0.6667, 0.8333, 0.2131], ["Ga", 0.5, 0.0, 0.2131], ["Ga", 0.6667, 0.3333, 0.2131], ["Ga", 0.8333, 0.6667, 0.2131], ["Ga", 0.8333, 0.1667, 0.2131], ["N", 0.1667, 0.6667, 0.2263], ["N", 0.3333, 1.0, 0.2263], ["N", 0.1667, 0.1667, 0.2263], ["N", 0.3333, 0.5, 0.2263], ["N", 0.5, 0.8333, 0.2263], ["N", 0.5, 0.3333, 0.2263], ["N", 0.6667, 0.6667, 0.2263], ["N", 0.8333, 1.0, 0.2263], ["N", 0.6667, 0.1667, 0.2263], ["N", 0.8333, 0.5, 0.2263], ["N", 0.0, 0.8333, 0.2263], ["N", 1.0, 0.3333, 0.2263], ["H", 0.3333, 1.0, 0.2472], ["H", 0.1667, 0.1667, 0.2472], ["H", 0.3333, 0.5, 0.2472], ["H", 0.5, 0.8333, 0.2472], ["H", 0.6667, 0.6667, 0.2472], ["H", 0.6667, 0.1667, 0.2472], ["H", 0.8333, 0.5, 0.2472], ["H", 0.0, 0.8333, 0.2472], ["H", 1.0, 0.3333, 0.2472], ["O", 0.3308, 0.6606, 0.6109], ["Ti", 0.9641, 0.5598, 0.6912], ["O", 0.6434, 0.8256, 0.6129], ["Ti", 0.8405, 0.5215, 0.6324], ["O", 0.2841, 0.2135, 0.832], ["Ba", 0.0933, 0.398, 0.6354], ["O", 0.4997, 0.2505, 0.8791], ["O", 0.9104, 0.7865, 0.8514], ["O", 0.5126, 0.9722, 0.9623], ["O", 0.8237, 0.3662, 0.9146], ["O", 0.2136, 0.059, 0.7117], ["O", 0.5732, 0.3095, 0.6855], ["Ti", 0.6625, 0.4865, 0.6956], ["O", 0.2116, 0.0318, 0.8866], ["O", 0.1673, 0.8389, 0.6118], ["O", 0.6451, 0.5154, 0.9133], ["Ti", 0.1889, 0.1155, 0.8013], ["Ti", 0.1245, 0.9279, 0.6871], ["O", 0.3786, 0.4025, 0.8768], ["O", 0.2544, 0.6041, 0.6728], ["O", 0.5388, 0.6968, 0.9178], ["Ti", 0.5236, 0.6119, 0.737], ["O", 0.2799, 0.2367, 0.775], ["O", 0.1577, 0.3147, 0.6856], ["O", 0.3941, 0.9636, 0.7703], ["Ti", 0.2152, 0.4052, 0.8703], ["O", 0.7103, 0.3615, 0.9627], ["O", 0.009, 0.0934, 0.8048], ["Ba", 0.7386, 0.8603, 0.7997], ["O", 0.6424, 0.2311, 0.7849], ["O", 0.5018, 0.831, 0.6601], ["O", 0.1587, 0.0184, 0.6526], ["O", 0.8596, 0.182, 0.6173], ["Ti", 0.6345, 0.9558, 0.7222], ["Ti", 0.3378, 0.7975, 0.681], ["Ba", 0.6792, 0.1637, 0.6573], ["O", 0.3655, 0.1984, 0.9608], ["O", 0.1113, 0.2945, 0.9622], ["O", 0.8363, 0.6626, 0.9632], ["Ti", 0.9758, 0.812, 0.9435], ["O", 0.5592, 0.5462, 0.6785], ["Ba", 0.7414, 0.7983, 0.6642], ["Ti", 0.1878, 0.6987, 0.9421], ["O", 0.3107, 0.6647, 0.9624], ["O", 0.798, 0.0487, 0.8421], ["O", 0.3208, 0.3834, 0.6037], ["O", 0.9867, 0.5286, 0.6121], ["Ti", 0.3321, 0.1366, 0.8624], ["O", 0.3727, 0.0115, 0.8439], ["Ti", 0.6567, 0.6729, 0.9395], ["Ti", 0.5843, 0.4584, 0.8785], ["Ti", 0.4824, 0.8166, 0.6238], ["O", 0.4198, 0.8373, 0.7128], ["O", 0.2199, 0.4944, 0.8377], ["Ti", 0.5183, 0.8504, 0.9353], ["O", 0.9564, 0.8953, 0.6949], ["O", 0.1712, 0.4574, 0.9007], ["O", 0.009, 0.9643, 0.9626], ["Ba", 0.4329, 0.1993, 0.7384], ["O", 0.7155, 0.9927, 0.7582], ["O", 0.724, 0.4494, 0.8586], ["O", 0.3328, 0.5336, 0.7285], ["O", 0.5392, 0.5361, 0.9637], ["Ba", 0.7525, 0.8572, 0.8786], ["O", 0.5253, 0.6528, 0.7717], ["O", 0.0155, 0.6774, 0.9219], ["O", 0.1992, 0.9581, 0.7995], ["O", 0.0581, 0.4893, 0.7144], ["O", 0.3625, 0.1499, 0.6136], ["Ba", 0.4358, 0.4765, 0.8118], ["O", 0.3517, 0.957, 0.6648], ["Ba", 0.3724, 0.3144, 0.6559], ["O", 0.6341, 0.9816, 0.9134], ["O", 0.8244, 0.6593, 0.6143], ["Ba", 0.005, 0.1123, 0.7227], ["Ba", 0.1333, 0.7777, 0.8713], ["O", 0.6902, 0.3657, 0.6169], ["Ti", 0.805, 0.6166, 0.8376], ["O", 0.0593, 0.5125, 0.7814], ["Ba", 0.6692, 0.2, 0.8416], ["Ti", 0.2065, 0.4795, 0.7011], ["Ti", 0.0817, 0.5266, 0.8171], ["Ba", 0.8111, 0.4772, 0.7698], ["O", 0.8399, 0.8033, 0.9214], ["O", 0.6311, 0.7768, 0.7197], ["O", 0.061, 0.2237, 0.8677], ["Ti", 0.8508, 0.4881, 0.9394], ["O", 0.7632, 0.0425, 0.6965], ["O", 0.327, 0.8031, 0.9185], ["O", 0.157, 0.8208, 0.963], ["O", 0.589, 0.09, 0.7329], ["O", 0.912, 0.4298, 0.6629], ["Ti", 0.9687, 0.1807, 0.8339], ["Ba", 0.3324, 0.3834, 0.9338], ["Ti", 0.349, 0.9189, 0.8091], ["O", 0.5475, 0.9669, 0.8075], ["O", 0.6252, 0.6077, 0.8545], ["Ti", 0.5916, 0.0596, 0.7727], ["O", 0.2475, 0.7358, 0.813], ["O", 0.9654, 0.5843, 0.8299], ["Ti", 0.2792, 0.985, 0.6321], ["O", 0.1294, 0.7516, 0.6921], ["O", 0.8256, 0.5948, 0.668], ["O", 0.5894, 0.4858, 0.7325], ["O", 0.7386, 0.6112, 0.8034], ["O", 0.9446, 0.3243, 0.8243], ["Ba", 0.9517, 0.233, 0.9224], ["O", 0.0064, 0.5114, 0.9606], ["Ba", 0.2199, 0.718, 0.7518], ["O", 0.4778, 0.9758, 0.6133], ["O", 0.6548, 0.8211, 0.9613], ["O", 0.8392, 0.5283, 0.7171], ["Ba", 0.5243, 0.1638, 0.929]]}, "definitions": "The barrier for holes is the channel's valence edge less the insulator's, and that for electrons is the insulator's conduction edge less the channel's. By our own rule, the glass's valence edge passes over one filled level for every 20 anions, which in oxides usually puts it 0.2 to 0.7 eV under the highest, and with nitrogen can put it further. Its conduction edge passes over up to as many empty levels that are spread over fewer than ten atoms.", "run_times": ["r²SCAN and HSE06 on the channel's crystal (4 atoms): 11 s on 16 vCPUs (Intel Xeon).", "melt, quench and vibrations of the glass with PET-MAD, 6 runs (99 atoms): 2,505 to 2,643 s each on 4 vCPUs (AMD EPYC).", "r²SCAN relaxation of the glass in the DFT code, 6 runs (99 atoms): 275 to 1,051 s each on 16 vCPUs (Intel Xeon).", "levels of the glass in the DFT code, once with HSE06 and twice with dielectric-dependent PBE0, 6 runs (99 atoms): 404 to 877 s each on 16 vCPUs (Intel Xeon).", "melt and quench of the insulator on the channel with PET-MAD, 10 runs (281 atoms): 1,150 to 4,694 s each on 16 vCPUs (AMD EPYC).", "r²SCAN relaxation of the stack in the DFT code, 10 runs (371 atoms): 563 to 2,045 s each on 16 vCPUs (Intel Xeon)."]}